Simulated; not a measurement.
{"series": "Guests put into the same voids of amorphous Ru₅₀Zr₅₀, in which only the guest changes", "guest": "Sn", "host": "amorphous Ru₅₀Zr₅₀", "what": "One extra Sn atom, put in turn into each cell's roomiest void and the roomiest that lies 4.5 Å or more from that, and the lowest way that was found out of the place in which it comes to rest. That can be the site of a host atom, which it has pushed away. These are single hops, often uphill or with neighbours moving too, and not a path across the film.", "method": "Plane-wave PAW DFT in our DFT code, in neutral cells at the host's own lattice, with a Gaussian smearing of 0.1 eV and no vibrational terms. r²SCAN relaxed the atoms to about 0.025 eV/Å, and ran climbing-image elastic bands to 0.06, at the one k-point (¼, ¼, ¼) and without the program's default test that a top has only one unstable direction. Its energies are single points with a search for lower electronic states, on a shifted 2×2×2 mesh, with a smooth cutoff centred on 510 eV, and are extrapolated to no smearing. PBEsol and RPBE have the same structures, scaled to the host's volume in that functional, with no relaxation or search of their own, so a very low barrier can come out negative. They start from r²SCAN's state, or for a foreign guest from V to Ni afresh, with a moment on it.", "search": "The learned potential PET-MAD-S 1.6 let the guest fall, up to six times, to any lower state that it found within 2 Å or behind a barrier under 0.3 eV. It then pulled it in up to 16 directions until it rested in a well 2 Å or more away, and relaxed up to six of those paths. r²SCAN ran up to four of the lowest. From r²SCAN's start, another learned potential then made bands to up to 32 points around the guest, and r²SCAN ran up to three of the lowest. Where r²SCAN met a lower start, both searches proposed again from there, for up to six rounds in all. r²SCAN's lowest band from the last start that moves the guest 1.8 Å or more is given, with any that ends in a well preferred. In 1 of the voids a like guest's result pointed to a much lower path or site, so its path, or its whole structure with this guest in its place, was tried too, with more rounds from any lower start. ", "definitions": "The solution energy is the cell's with the guest, less the host's and that of an atom of the guest's element. Where the host relaxed to a lower state once the guest was taken out, that state is the reference (host_settled_by_eV). The barrier is the path's top over its start, and the top over the element is the sum of those two. Any settling of the glass along the path counts in its top and end. An element's reference is its crystal, relaxed in each functional: white (β) Sn. A rate is (kT/h) exp(−barrier/kT), with that prefactor assumed, for a guest that is already at the start. It ignores the hop back, and so is no rate of diffusion. Neighbours lie within 0.45 Å of the sum of the two covalent radii. Charges and volumes are Bader's, and are null where the program warned of unstable basins at or beside the guest, and for Be, whose charges proved erratic. Moments are Hirshfeld's, and in a host that is otherwise no magnet a small one on the cell alone may be an artefact. atoms_near lists those within 3.6 Å of the guest, by their x, y and z from it in Å. band is at the one k-point, and gives each image's distance of the guest from its start in Å, and its energy in eV. Of the other bands, an unfinished one was usually stopped as too high, so its top is no saddle, and one to no well ends under 0.05 eV below its top. band's_warnings are the program's own codes. estimated_change_at_a_relaxed_volume_eV comes from the pressures and the bulk modulus, and isn't included in any value.", "lab_check": "This missed its check. In 16 scored cases in glasses of metals alone, the main method's mean barrier was on average 48% from the measured activation energy of diffusion (Hahn et al., 1987; Dörner and Mehrer, 1991; Sharma et al., 1994; Faupel et al., 2003; Rigoni et al., 2024), and too low in all, where our mark was 20%. So these single hops' barriers and rates shouldn't be taken for those of long-range diffusion. Changes between guests in one glass were off by a mean of 0.18 eV, or 65% of their measured size, and 8 of the 8 over 0.3 eV had the right sign. Ag's mean barrier in CuZr was 32% over a doubtful measurement that we had set aside beforehand. No solution energy was checked.", "known_errors": "Sites differ, so in nitrides and carbides a case's mean solution energy has a standard error of about 0.24 eV (34% of its typical size), and its mean barrier one of 0.23 eV (18%). In other hosts those are 0.16 eV (26%) and 0.18 eV (16%). A missed path leaves a barrier too high, and a missed site leaves a solution energy too high and usually its barrier too low. A settling of the glass that no run exposed counts as binding, and leaves a solution energy too low. The later rounds of the search lowered the first round's top by over 0.1 eV in 161 of 791 voids. In 5% of hops the motion across the top is chiefly the host's, so the barrier of the guest's own step may differ. In 15 cases, a search twice as hard from another seed moved 90 solution energies by a mean of 0.24 eV (31% of their mean size): 22 down and 14 up by over 0.1 eV, and at worst by 2.0. It moved 88 barriers by a mean of 0.29 eV (22% of their mean size): 22 down and 24 up by over 0.1 eV, and at worst by 2.5. It moved those 15 cases' mean barriers by a mean of 0.16 eV (12% of their mean size). Going from the one k-point to the mesh moved 1309 barriers of voids and vacancies by a mean of 0.05 eV (5% of their mean size), and a 3×3×3 mesh then moved 16 voids' barriers by a mean of 0.02 eV (1% of their mean size). VASP's r²SCAN, on the same structures, differed from 23 barriers by a mean of 0.005 eV (0.5% of their mean size). The test of a top's order left 13 voids' barriers unchanged, 12 of them in metallic glasses. Three more, in trial cells of nitrides, gave no comparison, as the repeat found a lower start. No larger cell was tried.", "the_host": {"cells": "3 periodic cells with no surface, chosen from four or five for a low energy and no strong Bragg peak, though so small a cell can be partly ordered or demixed. Learned potentials quenched them from the melt (NEP89, under 1 GPa, at about 7 and 30 K/ps; PET-MAD-S 1.6 at about 50 K/ps). The learned PET-MAD-S 1.6 annealed each briefly and kept whichever of 570 or more local disturbances, swaps of unlike atoms among them, lowered it, and r²SCAN relaxed it to about zero stress. Such a glass can still settle further, and a deposited film can be more porous, less pure or crystalline.", "atoms_in_a_cell": {"Ru": 50, "Zr": 50}, "in_r²SCAN_without_spin": {"density_g_cm3": 8.82, "one_cell's_rough_bulk_modulus_GPa": 170, "states_at_the_Fermi_level_per_eV_and_atom": 0.71}}, "over_the_voids": {"solution_energy_eV": {"count": 6, "mean": {"r²SCAN": -0.39, "PBEsol": -0.43, "RPBE": -0.24}, "r²SCAN's_range": [-1.03, 0.18], "r²SCAN's_standard_error": 0.18, "methods'_agreement_beyond_0.05_eV": {"on_each_member's_sign": {"agree": 5, "disagree": 1}, "on_each_pair's_order": {"agree": 14, "disagree": 0, "too_close_to_tell": 1}}}, "barrier_eV": {"count": 6, "mean": {"r²SCAN": 1.19, "PBEsol": 1.25, "RPBE": 1.11}, "r²SCAN's_range": [0.32, 1.94], "r²SCAN's_standard_error": 0.23, "methods'_agreement_beyond_0.05_eV": {"on_each_member's_sign": {"agree": 6, "disagree": 0}, "on_each_pair's_order": {"agree": 13, "disagree": 0, "too_close_to_tell": 2}}}, "top_over_the_element_eV": {"count": 6, "mean": {"r²SCAN": 0.8, "PBEsol": 0.82, "RPBE": 0.86}, "r²SCAN's_range": [0.5, 1.19], "r²SCAN's_standard_error": 0.11, "methods'_agreement_beyond_0.05_eV": {"on_each_member's_sign": {"agree": 6, "disagree": 0}, "on_each_pair's_order": {"agree": 14, "disagree": 0}}}}, "voids": [{"cell": 1, "took_the_site_of_a_host_atom": "Ru", "solution_energy_eV": {"r²SCAN": -0.75, "PBEsol": -0.89, "RPBE": -0.64}, "barrier_eV": {"r²SCAN": 1.94, "PBEsol": 2.1, "RPBE": 1.88}, "top_over_the_element_eV": {"r²SCAN": 1.19, "PBEsol": 1.21, "RPBE": 1.24}, "end_over_start_eV": {"r²SCAN": 1.79, "PBEsol": 1.99, "RPBE": 1.75}, "log10_of_the_hop's_rate_per_s": {"100 °C": {"r²SCAN": -13.4, "PBEsol": -15.4, "RPBE": -12.5, "spread": 2.9}, "400 °C": {"r²SCAN": -1.4, "PBEsol": -2.5, "RPBE": -0.9, "spread": 1.6}}, "in_r²SCAN": {"start's_distance_from_the_void_Å": 1.8, "at_the_start": {"neighbours": {"Ru": {"count": 4, "shortest_Å": 2.67, "mean_Å": 2.78}, "Zr": {"count": 7, "shortest_Å": 2.96, "mean_Å": 3.09}}, "charge_e": -0.57, "volume_Å³": 22.7, "moment_μB": 0.0, "atoms_near": "Ru -0.18 -2.56 0.74; Ru -2.30 0.86 -1.26; Ru 1.82 -0.90 1.97; Ru -0.67 2.78 0.09; Zr 0.75 1.70 2.31; Zr 2.88 0.70 -0.24; Zr -2.73 0.07 1.28; Zr 0.84 2.07 -2.05; Zr -2.01 -2.05 -1.08; Zr 1.00 -2.18 -1.98; Ru 2.65 -2.28 0.01; Zr -0.46 -1.21 3.26"}, "host_atoms_displaced_over_1_Å_at_the_start": {"Ru": 1}, "rise_in_the_cell's_pressure_on_insertion_GPa": 1.82, "estimated_change_at_a_relaxed_volume_eV": {"solution_energy": -0.11, "barrier": -0.14}, "at_the_top": {"neighbours": {"Ru": {"count": 3, "shortest_Å": 2.66, "mean_Å": 2.9}, "Zr": {"count": 7, "shortest_Å": 2.91, "mean_Å": 3.11}}, "charge_e": -0.78, "volume_Å³": 25.8, "moment_μB": 0.0, "atoms_near": "Ru 0.43 2.36 1.15; Ru -2.74 -0.22 0.86; Zr -0.52 -0.37 -2.84; Zr -1.05 -0.78 2.67; Zr 1.86 1.97 -1.34; Zr -1.50 -2.66 0.13; Zr 3.11 -0.09 0.56; Ru 2.03 -0.85 -2.27; Zr 1.49 -2.85 -0.70; Zr -1.19 2.71 -1.56; Ru 0.60 -2.97 1.91"}, "moving_most_across_the_top": "the guest", "at_the_end": {"neighbours": {"Ru": {"count": 2, "shortest_Å": 2.63, "mean_Å": 2.69}, "Zr": {"count": 8, "shortest_Å": 2.87, "mean_Å": 3.15}}, "charge_e": -0.89, "volume_Å³": 26.5, "moment_μB": 0.0}, "jump_Å": 2.02, "neighbours_left_behind": 5, "other_atoms_that_moved_over_1_Å": ["Ru 2.0", "Zr 1.2", "Ru 1.1", "Ru 1.0"], "band": [[0.0, 0.0], [0.3, 0.12], [0.6, 0.41], [1.0, 0.79], [1.2], [1.5, 1.9], [2.0, 1.77]], "other_bands'_tops_eV": ["2.18 (unfinished)", "2.57 (unfinished)", "4.35 (unfinished)", "2.97 (unfinished)"], "moved_with_spin": false, "rise_in_the_cell's_pressure_from_start_to_top_GPa": 0.9}}, {"cell": 1, "solution_energy_eV": {"r²SCAN": -0.1, "PBEsol": -0.16, "RPBE": 0.06}, "barrier_eV": {"r²SCAN": 0.99, "RPBE": 0.87}, "top_over_the_element_eV": {"r²SCAN": 0.89, "PBEsol": 0.84, "RPBE": 0.93}, "end_over_start_eV": {"r²SCAN": -0.2, "PBEsol": -0.33, "RPBE": -0.25}, "log10_of_the_hop's_rate_per_s": {"100 °C": {"r²SCAN": -0.5, "PBEsol": -0.6, "RPBE": 1.1, "spread": 1.7}, "400 °C": {"r²SCAN": 5.7, "PBEsol": 5.7, "RPBE": 6.6, "spread": 0.9}}, "in_r²SCAN": {"start's_distance_from_the_void_Å": 0.9, "at_the_start": {"neighbours": {"Ru": {"count": 4, "shortest_Å": 2.7, "mean_Å": 2.8}, "Zr": {"count": 7, "shortest_Å": 2.86, "mean_Å": 3.04}}, "charge_e": -0.58, "volume_Å³": 22.2, "moment_μB": 0.0, "atoms_near": "Ru 0.95 -2.48 -0.46; Ru -2.01 1.88 -0.41; Ru 1.11 1.02 2.42; Ru 0.31 1.82 -2.18; Zr -1.40 -0.74 -2.39; Zr 0.13 -1.72 2.29; Zr 0.74 2.78 0.27; Zr -1.50 1.43 2.26; Zr 1.99 -0.69 -2.25; Zr 3.00 0.46 0.73; Zr -2.43 -2.38 0.34"}, "host_atoms_displaced_over_1_Å_at_the_start": {"Ru": 3, "Zr": 1}, "rise_in_the_cell's_pressure_on_insertion_GPa": 1.69, "estimated_change_at_a_relaxed_volume_eV": {"solution_energy": -0.1, "barrier": -0.05}, "at_the_top": {"neighbours": {"Ru": {"count": 4, "shortest_Å": 2.68, "mean_Å": 2.83}, "Zr": {"count": 6, "shortest_Å": 2.84, "mean_Å": 3.02}}, "charge_e": -0.4, "volume_Å³": 21.8, "moment_μB": 0.0, "atoms_near": "Ru 1.68 1.06 1.80; Ru 1.02 -2.15 -1.34; Ru -1.44 2.17 -0.96; Zr -0.96 1.95 1.83; Zr -0.73 -0.29 -2.75; Zr 1.60 -2.07 1.17; Zr -1.95 -2.29 -0.42; Zr 1.29 2.76 -0.38; Ru -2.40 -0.47 1.92; Zr -3.39 0.53 -0.49"}, "moving_most_across_the_top": "the guest", "at_the_end": {"neighbours": {"Ru": {"count": 5, "shortest_Å": 2.77, "mean_Å": 2.84}, "Zr": {"count": 7, "shortest_Å": 3.01, "mean_Å": 3.2}}, "charge_e": -0.27, "volume_Å³": 22.1, "moment_μB": 0.0}, "jump_Å": 2.19, "neighbours_left_behind": 4, "other_atoms_that_moved_over_1_Å": ["Zr 2.6", "Zr 1.5", "Zr 1.5", "Ru 1.3", "Ru 1.1", "Ru 1.1", "Ru 1.0", "Ru 1.0"], "band": [[0.0, 0.0], [0.0, 0.08], [0.0, 0.24], [0.1, 0.39], [0.5, 0.86], [0.9, 1.06], [1.3, 0.97], [2.0, 0.65], [2.1, 0.38], [2.1, 0.09], [2.2, -0.12]], "other_bands'_tops_eV": ["1.87", "1.35 (unfinished)", "1.55 (unfinished)", "1.69 (unfinished)", "1.82 (unfinished)"], "moved_with_spin": false, "rise_in_the_cell's_pressure_from_start_to_top_GPa": 0.39}}, {"cell": 2, "solution_energy_eV": {"r²SCAN": -1.03, "PBEsol": -0.98, "RPBE": -0.81}, "barrier_eV": {"r²SCAN": 1.53, "PBEsol": 1.53, "RPBE": 1.39}, "top_over_the_element_eV": {"r²SCAN": 0.5, "PBEsol": 0.55, "RPBE": 0.58}, "end_over_start_eV": {"r²SCAN": 1.43, "PBEsol": 1.46, "RPBE": 1.28}, "log10_of_the_hop's_rate_per_s": {"100 °C": {"r²SCAN": -7.8, "PBEsol": -7.8, "RPBE": -5.8, "spread": 2.0}, "400 °C": {"r²SCAN": 1.7, "PBEsol": 1.7, "RPBE": 2.8, "spread": 1.1}}, "in_r²SCAN": {"start's_distance_from_the_void_Å": 1.2, "at_the_start": {"neighbours": {"Ru": {"count": 4, "shortest_Å": 2.68, "mean_Å": 2.84}, "Zr": {"count": 9, "shortest_Å": 2.95, "mean_Å": 3.21}}, "charge_e": -0.67, "volume_Å³": 23.7, "moment_μB": 0.0, "atoms_near": "Ru -0.85 2.53 0.16; Ru -2.10 -1.61 -0.83; Ru 0.68 -1.42 2.48; Zr 0.95 -2.76 -0.43; Ru -0.68 -0.78 -2.77; Zr 1.75 2.55 -0.30; Zr -2.00 0.11 2.38; Zr 2.15 0.05 -2.26; Zr 0.68 1.67 2.58; Zr 2.92 -0.59 1.16; Zr -3.15 0.83 -0.59; Zr -0.36 1.89 -2.85; Zr -1.40 -2.93 1.43"}, "host_atoms_displaced_over_1_Å_at_the_start": {"Ru": 1}, "rise_in_the_cell's_pressure_on_insertion_GPa": 2.2, "estimated_change_at_a_relaxed_volume_eV": {"solution_energy": -0.16, "barrier": -0.04}, "at_the_top": {"neighbours": {"Ru": {"count": 4, "shortest_Å": 2.66, "mean_Å": 2.72}, "Zr": {"count": 5, "shortest_Å": 2.89, "mean_Å": 3.01}}, "charge_e": -0.45, "volume_Å³": 22.1, "moment_μB": 0.0, "atoms_near": "Ru 0.39 1.94 -1.78; Ru -1.11 -1.15 -2.13; Ru 1.98 -1.22 1.34; Ru -2.79 -0.76 0.13; Zr -1.36 1.44 2.11; Zr 1.65 2.15 1.05; Zr -0.60 -2.83 0.28; Zr 1.70 -1.95 -1.57; Zr -2.25 1.27 -2.07; Ru -1.82 -1.26 2.69"}, "moving_most_across_the_top": "Zr, 3.0 Å from the guest", "at_the_end": {"neighbours": {"Ru": {"count": 5, "shortest_Å": 2.7, "mean_Å": 2.79}, "Zr": {"count": 6, "shortest_Å": 2.83, "mean_Å": 3.1}}, "charge_e": -0.4, "volume_Å³": 21.3, "moment_μB": 0.0}, "jump_Å": 2.01, "neighbours_left_behind": 5, "other_atoms_that_moved_over_1_Å": ["Zr 1.6", "Ru 1.4", "Ru 1.2", "Ru 1.1"], "band": [[0.0, 0.0], [0.2, 0.3], [0.4, 0.63], [0.5, 0.99], [0.7, 1.3], [1.0, 1.48], [1.4], [1.7, 1.55], [2.0, 1.44], [2.0, 1.47], [2.0, 1.47]], "band's_warnings": ["neb_end_point"], "other_bands'_tops_eV": ["1.83 (unfinished)", "2.01 (unfinished)", "2.67 (unfinished)", "2.97 (unfinished)", "3.18 (unfinished)"], "moved_with_spin": false, "rise_in_the_cell's_pressure_from_start_to_top_GPa": 0.28}}, {"cell": 2, "took_the_site_of_a_host_atom": "Zr", "doubts": ["Some of these results are doubtful; see the notes after them."], "solution_energy_eV": {"r²SCAN": -0.37, "PBEsol": -0.34, "RPBE": -0.27}, "end_over_start_eV": {"PBEsol": 1.47, "RPBE": 1.35}, "log10_of_the_hop's_rate_per_s": {"100 °C": {"r²SCAN": -5.7, "PBEsol": -7.1, "RPBE": -5.3, "spread": 1.8}, "400 °C": {"r²SCAN": 2.9, "PBEsol": 2.1, "RPBE": 3.0, "spread": 0.9}}, "in_r²SCAN": {"start's_distance_from_the_void_Å": 1.9, "at_the_start": {"neighbours": {"Ru": {"count": 4, "shortest_Å": 2.85, "mean_Å": 2.98}, "Zr": {"count": 8, "shortest_Å": 2.9, "mean_Å": 3.16}}, "charge_e": -0.54, "volume_Å³": 23.5, "moment_μB": 0.0}, "host_atoms_displaced_over_1_Å_at_the_start": {"Ru": 1, "Zr": 2}, "rise_in_the_cell's_pressure_on_insertion_GPa": 2.02, "estimated_change_at_a_relaxed_volume_eV": {"solution_energy": -0.14, "barrier": -0.12}, "at_the_top": {"neighbours": {"Ru": {"count": 5, "shortest_Å": 2.69, "mean_Å": 2.89}, "Zr": {"count": 7, "shortest_Å": 2.92, "mean_Å": 3.21}}, "charge_e": -0.26, "volume_Å³": 23.2, "moment_μB": 0.0}, "moving_most_across_the_top": "Ru, 6.1 Å from the guest", "at_the_end": {"neighbours": {"Ru": {"count": 5, "shortest_Å": 2.69, "mean_Å": 2.89}, "Zr": {"count": 7, "shortest_Å": 2.93, "mean_Å": 3.2}}, "charge_e": -0.25, "volume_Å³": 23.0, "moment_μB": 0.0}, "jump_Å": 2.08, "neighbours_left_behind": 5, "other_atoms_that_moved_over_1_Å": ["Zr 1.9", "Ru 1.4", "Ru 1.2", "Ru 1.1", "Zr 1.1"], "band": [[0.0, 0.0], [0.2, 0.19], [0.4, 0.69], [0.6, 1.0], [0.8, 1.24], [0.9, 1.34], [1.6, 1.35], [1.9, 1.3], [1.9, 1.47], [2.0], [2.1, 1.36]], "other_bands'_tops_eV": ["1.53", "3.09", "2.33 (unfinished)", "4.12 (unfinished)"], "moved_with_spin": false, "rise_in_the_cell's_pressure_from_start_to_top_GPa": 0.75}, "notes_on_the_results": {"doubts": ["The motion across the top is chiefly that of other atoms, so the barrier of the hopping atom's own step may differ."]}}, {"cell": 3, "solution_energy_eV": {"r²SCAN": -0.27, "PBEsol": -0.31, "RPBE": -0.1}, "barrier_eV": {"r²SCAN": 1.01, "PBEsol": 0.99, "RPBE": 0.85}, "top_over_the_element_eV": {"r²SCAN": 0.74, "PBEsol": 0.69, "RPBE": 0.74}, "end_over_start_eV": {"r²SCAN": 0.95, "PBEsol": 0.92, "RPBE": 0.8}, "log10_of_the_hop's_rate_per_s": {"100 °C": {"r²SCAN": -0.7, "PBEsol": -0.5, "RPBE": 1.4, "spread": 2.1}, "400 °C": {"r²SCAN": 5.6, "PBEsol": 5.7, "RPBE": 6.8, "spread": 1.2}}, "in_r²SCAN": {"start's_distance_from_the_void_Å": 0.8, "at_the_start": {"neighbours": {"Ru": {"count": 4, "shortest_Å": 2.63, "mean_Å": 2.69}, "Zr": {"count": 6, "shortest_Å": 2.87, "mean_Å": 2.94}}, "charge_e": -0.6, "volume_Å³": 21.3, "moment_μB": 0.0}, "host_atoms_displaced_over_1_Å_at_the_start": {"Ru": 2, "Zr": 2}, "rise_in_the_cell's_pressure_on_insertion_GPa": 1.6, "estimated_change_at_a_relaxed_volume_eV": {"solution_energy": -0.09, "barrier": -0.05}, "at_the_top": {"neighbours": {"Ru": {"count": 2, "shortest_Å": 2.62, "mean_Å": 2.7}, "Zr": {"count": 7, "shortest_Å": 2.77, "mean_Å": 3.06}}, "charge_e": -0.94, "volume_Å³": 26.1, "moment_μB": 0.0}, "moving_most_across_the_top": "the guest", "at_the_end": {"neighbours": {"Ru": {"count": 3, "shortest_Å": 2.63, "mean_Å": 2.81}, "Zr": {"count": 7, "shortest_Å": 2.79, "mean_Å": 3.05}}, "charge_e": -0.87, "volume_Å³": 25.1, "moment_μB": 0.0}, "jump_Å": 2.57, "neighbours_left_behind": 4, "other_atoms_that_moved_over_1_Å": ["Ru 1.4", "Ru 1.1", "Zr 1.1", "Zr 1.0"], "band": [[0.0, 0.0], [0.1, 0.11], [0.3, 0.41], [0.5, 0.62], [0.8, 0.72], [1.2, 0.66], [1.6, 0.76], [1.8, 0.87], [2.2, 1.04], [2.4, 0.96], [2.6, 0.87]], "other_bands'_tops_eV": ["1.15", "1.35", "1.53", "1.49 (unfinished)"], "proposed_paths_that_gave_no_band": 1, "moved_with_spin": false, "rise_in_the_cell's_pressure_from_start_to_top_GPa": 0.4}}, {"cell": 3, "took_the_site_of_a_host_atom": "Zr", "solution_energy_eV": {"r²SCAN": 0.18, "PBEsol": 0.09, "RPBE": 0.3}, "barrier_eV": {"r²SCAN": 0.32, "PBEsol": 0.43, "RPBE": 0.31}, "top_over_the_element_eV": {"r²SCAN": 0.5, "PBEsol": 0.51, "RPBE": 0.61}, "end_over_start_eV": {"r²SCAN": 0.19, "PBEsol": 0.22, "RPBE": 0.13}, "log10_of_the_hop's_rate_per_s": {"100 °C": {"r²SCAN": 8.5, "PBEsol": 7.1, "RPBE": 8.8, "spread": 1.7}, "400 °C": {"r²SCAN": 10.7, "PBEsol": 10.0, "RPBE": 10.9, "spread": 0.9}}, "in_r²SCAN": {"start's_distance_from_the_void_Å": 2.1, "at_the_start": {"neighbours": {"Ru": {"count": 5, "shortest_Å": 2.73, "mean_Å": 2.91}, "Zr": {"count": 6, "shortest_Å": 2.98, "mean_Å": 3.08}}, "charge_e": -0.44, "volume_Å³": 23.1, "moment_μB": 0.0, "atoms_near": "Ru -2.53 0.90 -0.50; Ru 2.26 1.46 0.71; Ru -1.68 0.34 2.23; Zr -2.20 -1.89 0.70; Zr 1.95 -2.24 0.28; Ru -0.20 -2.76 -1.21; Zr -0.70 1.38 -2.60; Zr 0.58 1.30 2.78; Zr 2.50 0.29 -1.89; Ru -1.83 -1.12 -2.38; Zr -0.41 3.16 0.31"}, "host_atoms_displaced_over_1_Å_at_the_start": {"Ru": 3, "Zr": 1}, "rise_in_the_cell's_pressure_on_insertion_GPa": 1.57, "estimated_change_at_a_relaxed_volume_eV": {"solution_energy": -0.09, "barrier": -0.05}, "at_the_top": {"neighbours": {"Ru": {"count": 3, "shortest_Å": 2.53, "mean_Å": 2.8}, "Zr": {"count": 7, "shortest_Å": 2.77, "mean_Å": 3.05}}, "charge_e": -0.64, "volume_Å³": 23.3, "moment_μB": 0.0}, "moving_most_across_the_top": "the guest", "at_the_end": {"neighbours": {"Ru": {"count": 4, "shortest_Å": 2.61, "mean_Å": 2.85}, "Zr": {"count": 7, "shortest_Å": 2.74, "mean_Å": 3.06}}, "charge_e": -0.67, "volume_Å³": 22.9, "moment_μB": 0.0}, "jump_Å": 2.75, "neighbours_left_behind": 5, "other_atoms_that_moved_over_1_Å": ["Zr 2.7", "Ru 1.1", "Ru 1.1"], "band": [[0.0, 0.0], [0.2, 0.16], [0.7, 0.24], [0.9, 0.17], [1.0, 0.14], [1.1, 0.09], [1.4, 0.29], [2.0], [2.5, 0.39], [2.7, 0.29], [2.8, 0.23]], "other_bands'_tops_eV": ["1.32", "3.82 (unfinished)", "1.61 (unfinished)"], "proposed_paths_that_gave_no_band": 1, "moved_with_spin": false, "rise_in_the_cell's_pressure_from_start_to_top_GPa": 0.39}}], "run_times": ["a search for paths on the learned potential PET-MAD-S 1.6 (101 atoms): 3,426 s on 16 vCPUs (AMD EPYC).", "r²SCAN relaxations and elastic bands in our DFT code, for a guest in a void, 19 runs (101 atoms): 36 to 219 s each on one H100.", "searches for saddles and their ends with a learned potential, and not DFT, 9 runs (101 atoms): 34 to 181 s each on one shared H100.", "searches for lower electronic states, and single points in r²SCAN, PBEsol and RPBE, in our DFT code, 7 runs (100 to 101 atoms): 48 to 128 s each on one H100.", "a search for paths on the learned potential PET-MAD-S 1.6, 3 runs (101 atoms): 2,248 to 2,600 s each on 4 vCPUs (AMD EPYC, Intel Xeon).", "r²SCAN relaxation of an element's crystal in our DFT code (2 atoms): 33 s on 8 vCPUs (AMD EPYC).", "PBEsol relaxation of an element's crystal in our DFT code (2 atoms): 26 s on 8 vCPUs (AMD EPYC).", "RPBE relaxation of an element's crystal in our DFT code (2 atoms): 28 s on 8 vCPUs (AMD EPYC).", "searches for lower electronic states, and single points in r²SCAN, PBEsol and RPBE, in our DFT code, 2 runs (100 atoms): 42 to 43 s each on one H200."]}